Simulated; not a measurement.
{"formula": "Ta3Mo5", "space_group": "P2/m", "property": "optical response and colour of a metal", "method": {"name": "r²SCAN", "program": "dft", "known_error": "In our tests on 21 metals, its reflectance near 633 nm missed the measured one by 4 percentage points in the median, but by 19 to 28 in copper, TiN and AuAl₂, and in an earlier test by 38 in VN."}, "notes": ["The spectrum is that of independent particles, without local fields or spin–orbit coupling. The free electrons' damping isn't calculated, but taken as 0.1 eV. The transitions between bands are smeared by 0.1 eV, and their lifetimes, which would smooth peaks and dips, are left out.", "A reflectance is a flat surface's at normal incidence, and the colour is that of its mirror reflection in daylight. They and ε are means over polarisations. The film is free-standing and has that mean ε, and the sunlight is AM1.5G. The sphere is far smaller than the wavelength, and a value for a range is a mean over photon energy.", "The lowest plasmon is taken as the first energy at which ε₁ rises through zero with an ε₂ under 2, or under 5 if that zero is sharp. The strongest peak of energy loss can lie far higher. Over 8 eV ε₁ often grazes zero, so the plasmon can be many eV wide, and another zero could have counted. Its energy hasn't been tested against measurement."], "structure": {"cell": {"a": 5.348, "b": 4.513, "c": 5.515, "beta": 99.6}, "sites": [["Ta", "1a", 0, 0, 0], ["Ta", "2n", 0.2419, 0.5, 0.371], ["Mo", "1c", 0, 0, 0.5], ["Mo", "2m", 0.4907, 0, 0.7463], ["Mo", "2n", 0.2597, 0.5, 0.8761]], "relaxed_in": "r²SCAN", "starting_structure": "a calculated one from the Alexandria database"}, "values": {"unscreened_plasma_energy_of_free_electrons_eV": 6.16, "least_unscreened_plasma_energy_over_polarisations_eV": 5.78, "polarisation_of_plasmon_and_onset": "in the direction in which the crystal conducts best", "lowest_plasmon_eV": 10.91, "interband_onset_eV": null, "reflectance_percent": {"450 nm": 57, "550 nm": 56, "633 nm": 59, "650 nm": 60}, "permittivity_at_633_nm": {"ε1": -1.7, "ε2": 26}, "interband_ε2": {"0.5 eV": 75, "0.75 eV": 45, "1 eV": 46, "1.25 eV": 38, "1.5 eV": 32, "2 eV": 25, "3 eV": 23, "5 eV": 20}, "plasmonic_quality_−ε1/ε2_at_633_nm": 0.06, "colour_CIELAB": {"L*": 80, "a*": 2, "b*": 0, "C*": 2}, "sunlight_absorbed_by_an_opaque_piece_percent": 35, "daylight_through_a_10_nm_film_percent": 17, "width_of_hyperbolic_range_eV": 0.0, "absorption_of_a_small_sphere_in_water_um2_per_um3": {"400 to 700 nm": 10, "700 to 1350 nm": 3.8}, "mean_interband_ε2_from_800_to_2500_nm": 44}, "ground_state": {"method": "r²SCAN", "program": "dft", "energy_above_hull_meV_per_atom": 14, "magnetic_order": "none"}, "notes_on_the_results": {"notes": ["The free electrons' plasma energy is 6.16 eV (6.5 along c, 6.2 along b and 5.8 perpendicular to the bc plane). The plasmon is given for light polarised in the direction in which the crystal conducts best. That polarisation's ε₁ first rises through zero at 1.98 eV, but with an ε₂ of 25 that is too damped to count as a plasmon. The lowest zero that is sharp, or has little loss, is the plasmon at 10.91 eV.", "For light polarised in the direction in which the crystal conducts best, the ε₂ of the transitions between bands is already over 1 at 0.3 eV, the lowest energy that is looked at, so no onset is given. A clear window, in which it stays under 1 just above the plasmon, is looked for only where the plasmon lies under 5 eV.", "At 633 nm, depending on the polarisation, the reflectance runs from 58 to 60%, a contrast of 3 points by the unrounded values.", "The absorption of a small sphere of it in water has no strong, clear peak between 0.5 and 5 eV, but rises to 26 μm² per μm³ by 5 eV. The sphere's plasmon needs ε₁ near −3.5 and a small ε₂.", "From 3.51 eV to 4.26 eV, ε₁ is negative for one polarisation and positive for another, and that is the widest of several such stretches. But to count as hyperbolic it has to be larger in size than ε₂ in both, and no such range is 0.05 eV wide. Within that stretch it comes nearest at 4.09 eV, where ε is −0.64 + 20i nearly perpendicular to the bc plane and 0.63 + 19i along b.", "The remaining notes are on the crystal's structure and ground state.", "Another structure of this formula, one from Alexandria in space group Immm, lies 10 meV per atom below the crystal."]}, "run_times": {"this_property": ["r²SCAN single point with independent-particle optics (8 atoms, 448 k-points, 112-point k-mesh for the optics, 136 bands, k·p interpolation between the k-points): 1.8 min on 4 vCPUs (AMD EPYC)."]}}